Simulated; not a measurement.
{"formula": "HgGeSe", "space_group": "P2_1/m", "property": "relaxed structure and formation energy", "method": {"name": "r²SCAN+rVV10", "program": "dft", "known_error": "On compounds with a large volume per atom in our tests, it missed measured formation enthalpies by 0.06 eV per atom and volumes by 1.7% on average. Its competing phases and elements may have used one too. Put on one zero, their energies agreed within 0.13 meV per atom in nine of ten, but about one magnetic run in fifty ended in another state."}, "notes": ["The values with spin–orbit coupling rest on a further run, with no atom moved. All the others leave it out.", "The hull is built from a list of measured and predicted phases of these elements, in the same method. Most of those were relaxed by a learned potential and then loosely by DFT, which in a few left the potential's cell as it was.", "The states at the Fermi level are averaged over about 0.1 eV.", "Our list of phases has no other structure of this formula, so none was compared."], "caution": "Some of these results are doubtful; see the notes after them.", "values": {"formation_energy_eV_per_atom": -0.099, "energy_above_hull_meV_per_atom": 70, "cohesive_energy_eV_per_atom": 2.6, "band_gap_eV": 0.0, "states_at_fermi_level_per_eV_per_atom": 0.09, "unenhanced_sommerfeld_coefficient_mJ_per_K2_per_mol_of_atoms": 0.22, "density_g_per_cm3": 8.02, "volume_Å3_per_atom": 24.32, "magnetic_order": "none", "formation_energy_with_spin_orbit_eV_per_atom": -0.098, "band_gap_with_spin_orbit_eV": 0.0, "states_at_fermi_level_with_spin_orbit_per_eV_per_atom": 0.1, "dimensions_of_bonding": 3, "is_polar": false, "nearest_neighbours_Å": {"Ge–Se": 2.61, "Hg–Ge": 2.89}, "neighbours": {"Hg": "1 Ge at 2.89 Å, 4 Hg (2 at 2.90 and 2 at 2.92 Å) and 1 Se at 3.33 Å", "Ge": "5 Se (2 at 2.61, 1 at 2.65 and 2 at 3.17 Å) and 1 Hg at 2.89 Å", "Se": "5 Ge (2 at 2.61, 1 at 2.65 and 2 at 3.17 Å) and 1 Hg at 3.33 Å"}, "shortest_distances_of_other_pairs_Å": {"Ge–Ge": 3.61}, "lowest_mixture_of_other_formulas": [{"formula": "HgSe", "space_group": "P3_221", "share_of_atoms": 0.667, "formation_energy_eV_per_atom": -0.254, "structure_is_from": "the Materials Project"}, {"formula": "Ge", "share_of_atoms": 0.333}], "energy_above_that_mixture_meV_per_atom": 70}, "structure": {"cell": {"a": 4.224, "b": 3.904, "c": 8.849, "beta": 89.88}, "sites": [["Hg", "2e", 0.2521, 0.25, 0.474], ["Ge", "2e", 0.1779, 0.25, 0.1488], ["Se", "2e", 0.232, 0.25, 0.8503]], "relaxed_in": "r²SCAN+rVV10", "before_relaxation": {"source": "a calculated one from the Alexandria database", "space_group": "P2_1/m", "cell": {"a": 4.01, "b": 4.011, "c": 10.306, "beta": 91.4}, "sites": [["Hg", "2e", 0.2469, 0.25, 0.4163], ["Ge", "2e", 0.2512, 0.25, 0.1196], ["Se", "2e", 0.2403, 0.25, 0.8695]]}}, "notes_on_the_results": {"notes": ["DFT reaches this structure both by itself and after a learned potential has taken the relaxation's first steps. No distortion of lower symmetry was looked for, except any that an order of spins or orbitals brings, so the crystal may be unstable against one.", "The crystal's relaxation moved far from the starting structure.", "Through its 5 Se, Ge shares edges with 8 Ge, and corners with 4 Ge (Ge–Se–Ge 170°). That count leaves out Hg.", "The formation energy is relative to solid Hg, diamond Ge and trigonal Se.", "The HgSe in the mixture lies 24 meV per atom below its usual form, which is in space group F-43m (COD 9000047).", "No lower state came from starting with parallel spins."]}, "run_times": {"relaxation_and_ground_state": ["The learned potential PET-MAD, first guess at the structure, which DFT may not use (6 atoms): 15 s on 4 vCPUs (AMD EPYC).", "r²SCAN+rVV10 single point, 5 runs (6 atoms): from 9 s (216 k-points, light settings) to 15 s (216 k-points, spin-polarised, light settings) on 4 vCPUs (AMD EPYC), summing to 65 s.", "r²SCAN+rVV10 single point (6 atoms, 576 k-points): 7 s on 16 vCPUs (AMD EPYC).", "r²SCAN+rVV10 relaxation, 3 runs (6 atoms): from 11 s (252 k-points, 7 steps) to 14 s (576 k-points, 6 steps) on 16 vCPUs (AMD EPYC), summing to 39 s.", "r²SCAN+rVV10 relaxation, 3 runs (6 atoms): from 6 s (100 k-points, 2 steps) to 29 s (100 k-points, 12 steps) on 4 vCPUs (AMD EPYC), summing to 49 s.", "r²SCAN+rVV10 single point with band energies (6 atoms, 294 k-points, bands at 400 k-points): 12 s on 16 vCPUs (AMD EPYC).", "r²SCAN+rVV10 single point with density of states (6 atoms, 128 k-points, 1,024-point k-mesh for the density of states): 6 s on 16 vCPUs (AMD EPYC).", "r²SCAN+rVV10+SOC single point with density of states (6 atoms, 128 k-points, 1,024-point k-mesh for the density of states): 21 s on 16 vCPUs (AMD EPYC).", "Together these used 31 vCPU-minutes."]}}